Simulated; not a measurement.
{"formula": "LiAsSe2", "space_group": "Cc", "property": "point defect", "of": {"defect": "Ge on As's site"}, "method": {"name": "r²SCAN supercell at one k-point, searched from several starting structures in PBEsol, corrected for its size, and set against HSE06's band edges", "program": "VASP 6.6.1, with our DFT code for the band edges and the permittivity, and pydefect 0.10.1 for the correction"}, "notes": ["Charges from +1 to −1 were calculated, in a supercell of 48 atoms whose images lie 10.7 Å apart. There, at one mean-value k-point, away from Γ, VASP relaxed nine defect structures with PBEsol, and then, with r²SCAN, the best at each charge that the defect held. A relaxation stops, often at its first step in the second functional, once it is predicted to gain under 4 meV more in the first or 8 meV in the second, and that gain is counted. One that runs out of steps may have up to 50 meV left. The size correction (after Kumagai and Oba) uses a static permittivity of 10.9 to 18.7 by axis.", "Only the nearest neighbours are listed, so longer bonds may be left out."], "caution": "The crystal's structure or ground state is in some doubt; see the notes after the results.", "structure": {"cell": {"a": 12.48, "b": 5.612, "c": 5.637, "beta": 112.72}, "sites": [["Li", "4a", 0, 0.2323, 0], ["As", "4a", 0.2155, 0.283, 0.6711], ["Se", "4a", 0.0136, 0.2634, 0.5193], ["Se", "4a", 0.2574, 0.2869, 0.2768]], "relaxed_in": "r²SCAN", "starting_structure": "a measured one from the Crystallography Open Database"}, "values": {"host_band_gap_eV": 1.28, "stable_charges": null, "transition_levels": [{"charges": "+1/-1", "above_valence_band_eV": null, "below_conduction_band_eV": null}], "formation_energy_with_fermi_level_at_valence_band_top_eV": {"+1": 0.41, "0": 1.09, "-1": 1.49}, "formation_energy_with_fermi_level_in_mid_gap_eV": 0.85, "growth_for_these_energies": {"favours_the_defect": "most", "chemical_potentials_from_elements_at_0_K_eV": {"Ge": -0.65, "As": -0.02}, "in_equilibrium_with": ["solid As₂Se₃ from the Materials Project", "solid As₄Se₄ from the Materials Project", "solid Li₄GeSe₄ (structure by analogy)"]}, "capture_of_a_carrier": {"charge_before": 0, "captures": "electron", "zero_phonon_line_eV": 0.88, "relaxation_energy_eV": 0.24, "mean_phonon_energy_meV": 23, "huang_rhys_factor": null, "classical_barrier_to_nonradiative_capture_eV": null, "emission_peak_if_radiative_eV": 0.65, "emission_width_at_300_K_eV": 0.27}}, "ground_state": {"method": "r²SCAN", "program": "our DFT code", "energy_above_hull_meV_per_atom": 0, "magnetic_order": "none"}, "notes_on_the_results": {"notes": ["Aligned by the mean electrostatic potential, HSE06's valence-band top lies 0.21 eV below r²SCAN's, and its conduction-band bottom 0.15 eV above r²SCAN's, whose gap is 0.92 eV with the supercell's settings. Unless it is said below, a deep level stays put while those edges move, so its depth changes by that edge's shift.", "At a charge of −1, it has 3 Se at 2.39 to 2.64 Å, where As had 3 Se at 2.33 to 2.49 Å. At a charge of +1, it has 4 Se at 2.28 to 2.50 Å, where As had 3 Se at 2.33 to 2.49 Å, and lies 0.4 Å off the site.", "At a charge of 0 the defect can capture an electron from the conduction-band bottom, which frees 0.88 eV. The atoms then move, by 2.4 amu^½ Å in mass-weighted distance, and give 0.24 eV to phonons, so the emission peaks at 0.65 eV. Of that relaxation, 0.06 eV is the correction for the cell's size, mostly for the ions' polarisation beyond it. The motion and its forces are only those within the cell. By the forces that set off that motion, the phonons' mean energy is 23 meV. That makes the band 0.17 eV wide at half its height in the cold, and 0.27 eV at 300 K. The classical barrier to capture and the Huang–Rhys factor are too sensitive to the small forces that were left on the initial structure to be given. Any error in HSE06's gap passes into these energies. This capture is at the level (0/−1), 0.40 eV above the valence-band top and 0.88 eV below the conduction-band bottom. That isn't among the levels above, since the state at a charge of 0 misses being stable by 0.14 eV where it comes nearest. In that state, with one unpaired electron and 55% of the atoms' spin on one Ge and two Se, it has 3 Se at 2.33 to 2.52 Å, where As had 3 Se at 2.33 to 2.49 Å. Stiff modes rule the phonons' mean energy, so a Huang–Rhys factor made from it would be a lower bound. In our tests in GaN, this method's emission peaks were 0.15 to 0.9 eV too low.", "This method gives each carrier all of its band edge's move from r²SCAN to HSE06, or none of it, though a carrier may really take a part. Carriers in a wide orbital are given all of it, which raises the calculated state by 0.2 eV at a charge of 0, and may be too much. That leaves the list of stable charges and the level (+1/−1) unsettled.", "These numbers aren't settled, and are only for information. The charges that came out stable are +1 and −1. Counted from the valence-band top, the runs put the level (+1/−1) at 0.54 eV.", "The remaining notes are on the crystal's structure and ground state.", "Learned potentials relaxed some other structures of this formula and put them higher, and DFT didn't calculate them, so one may still be lower.", "At its size, the gap in r²SCAN is typically 20 to 40% too narrow, by our tests, and can be under half the real one."], "on_the_method": {"known_error": "Twenty donors' levels were 0.15 eV from measured ones on average, but the seven deeper than 0.1 eV were 0.4 off and the worst 1.4; formation energies were 0.5 eV off for Schottky and Frenkel pairs, nearly all in halides, and a like calculation of neutral oxygen vacancies was 0.8 eV off."}}, "run_times": {"this_property": ["Our DFT code, r²SCAN single point (8 atoms, 48 k-points): 11 s on 4 vCPUs (AMD EPYC).", "Our DFT code, HSE06 single point with band energies (8 atoms, 100 k-points, bands at 3 k-points): 2.2 min on 16 vCPUs (AMD EPYC).", "Our DFT code, r²SCAN single point with band energies (8 atoms, 5×5×5 k-mesh, bands at 4 k-points): 14 s on 4 vCPUs (AMD EPYC).", "Our DFT code, r²SCAN DFPT Γ-point phonons, permittivity and Born charges with their ground state (8 atoms, 128 k-points, 432-point k-mesh for the density and further k-points of its own for the field's response): 2.6 min on 16 vCPUs (AMD EPYC).", "pydefect, finite-size charge corrections, 13 runs: 2 to 4 s each on 4 vCPUs (AMD EPYC), summing to 43 s.", "Its runs, timed or not, include those on the perfect crystal, and any on an element, but not those behind its hull of competing phases."]}}